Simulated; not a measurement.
{"formula": "MnCu5Au6", "space_group": "P2/m", "property": "altermagnetism and spin splitting", "method": {"name": "r²SCAN", "program": "dft", "known_error": "Its classing of a given order agreed with a second analysis for all 137 antiferromagnets in our tests, so it is as sure as the calculated order and structure."}, "notes": ["The values leave out spin–orbit coupling.", "The remaining notes are on the crystal's structure and ground state.", "r²SCAN can give a metal moments that are too large, or that the real one lacks, and can choose the wrong order."], "structure": {"cell": {"a": 4.582, "b": 5.809, "c": 6.742, "beta": 96.74}, "sites": [["Mn", "1a", 0, 0, 0], ["Cu", "1b", 0, 0.5, 0], ["Cu", "2m", 0.3309, 0, 0.6678], ["Cu", "2n", 0.3286, 0.5, 0.6717], ["Au", "2j", 0.5, 0.2529, 0], ["Au", "4o", 0.1729, 0.2521, 0.338]], "relaxed_in": "r²SCAN", "starting_structure": "a calculated one from the Alexandria database"}, "values": {"is_altermagnet": false, "largest_spin_moment_within_a_sphere_μB": 4.18}, "ground_state": {"method": "r²SCAN", "program": "dft", "energy_above_hull_meV_per_atom": 19, "magnetic_order": "antiferromagnetic"}, "notes_on_the_results": {"notes": ["In the calculated order, spins are opposed in all of the Mn–Mn pairs at 4.58 Å and in all at 5.81 Å. The real crystal's pattern can be another.", "It isn't an altermagnet, since a translation takes one spin's atoms to the other's, which makes the two spins' bands the same at every k-point. None of the orders that were searched is one."]}}